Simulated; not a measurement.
{"series": "Capture at the levels of C_O–Cu_i in monoclinic HfO₂", "what_changes": "the charge", "about": "These values are gathered from the members' own records, and the series may have further members that aren't given here. A pair of members is compared in the methods that have both. The methods disagree on it if two put it in opposite orders, each by more than any stated margin, and it's otherwise too close to tell if one is within that margin. Signs are counted likewise. A percentage is null where the mean size is within the margin. Agreement between methods doesn't show that they're right.", "quantities": [{"quantity": "the level above the valence band, in eV", "methods_and_checks": ["DFT, in supercells of 120 to 224 sites, with the screened hybrid HSE06, r²SCAN with 1/ε∞ of exact exchange (DD-r²SCAN), the middle-range hybrid HISS and plain r²SCAN. Each has its own band edges and its own curves, along the line between the two charges' minima. A small v is a vacancy. HSE06's levels passed their lab check, missing 55 measured ones, mostly in Si, Ge and GaN, by 0.13 eV on average (10% of the gap), while HISS's and r²SCAN's failed it. HSE06's differences within a host missed by 0.14 eV, nearly their own mean size, its only three in oxides were about 0.4 eV too shallow, and no gate oxide or silicon nitride was checked."], "members": [{"member": "(0/-1)", "note": "It lies on site 1 of O's 2 kinds (4 Hf at a mean 2.20 Å in the crystal).", "HSE06": 2.89, "DD-r²SCAN": 3.44, "HISS": 3.56, "r²SCAN": 2.23}, {"member": "(-2/-3)", "note": "It lies on site 1 of O's 2 kinds (4 Hf at a mean 2.20 Å in the crystal). -2 is never the stable charge. Its own record has further notes.", "HSE06": 5.07, "DD-r²SCAN": 5.58, "HISS": 5.78, "r²SCAN": 4.29}], "agreement": {"margin": 0.03, "all methods": {"on_each_member's_sign": {"disagree": 0}, "on_each_pair's_order": {"disagree": 0}}, "DD-r²SCAN against HSE06": {"on_each_member's_sign": {"disagree": 0}, "on_each_pair's_order": {"disagree": 0}, "mean_difference": 0.53, "mean_absolute_difference_as_percent_of_the_mean_size": 13.3, "mean_absolute_difference_in_changes_between_members_as_percent_of_their_mean_size": 1.8}, "HISS against HSE06": {"on_each_member's_sign": {"disagree": 0}, "on_each_pair's_order": {"disagree": 0}, "mean_difference": 0.69, "mean_absolute_difference_as_percent_of_the_mean_size": 17.3, "mean_absolute_difference_in_changes_between_members_as_percent_of_their_mean_size": 1.8}, "r²SCAN against HSE06": {"on_each_member's_sign": {"disagree": 0}, "on_each_pair's_order": {"disagree": 0}, "mean_difference": -0.72, "mean_absolute_difference_as_percent_of_the_mean_size": 18.1, "mean_absolute_difference_in_changes_between_members_as_percent_of_their_mean_size": 5.5}}}, {"quantity": "the mean of the two charges' relaxation energies, in eV", "methods_and_checks": ["DFT, in supercells of 120 to 224 sites, with the screened hybrid HSE06, r²SCAN with 1/ε∞ of exact exchange (DD-r²SCAN), the middle-range hybrid HISS and plain r²SCAN. Each has its own band edges and its own curves, along the line between the two charges' minima. A small v is a vacancy. These missed their lab check: 20 in HSE06, mostly in GaN, were too large by 0.17 eV on average (53% of their mean), as an offset and not a factor, though changes within a host were good to 28%."], "members": [{"member": "(0/-1)", "note": "It lies on site 1 of O's 2 kinds (4 Hf at a mean 2.20 Å in the crystal).", "HSE06": 0.87, "DD-r²SCAN": 0.91, "HISS": 0.95, "r²SCAN": 0.81}, {"member": "(-2/-3)", "note": "It lies on site 1 of O's 2 kinds (4 Hf at a mean 2.20 Å in the crystal). -2 is never the stable charge. Its own record has further notes. HSE06's and r²SCAN's rest on an extended curve.", "HSE06": 1.5, "DD-r²SCAN": 1.55, "HISS": 1.61}]}, {"quantity": "the classical barrier to capturing an electron, in eV, where the level is in the gap and the curves give one under 2.5", "methods_and_checks": ["DFT, in supercells of 120 to 224 sites, with the screened hybrid HSE06, r²SCAN with 1/ε∞ of exact exchange (DD-r²SCAN), the middle-range hybrid HISS and plain r²SCAN. Each has its own band edges and its own curves, along the line between the two charges' minima. A small v is a vacancy. These missed their lab check: half of 16 in HSE06 were 0.12 to 2.3 eV where the measured activation energy is under 0.09, so a high one doesn't show that the real capture is slow."], "members": [{"member": "(0/-1)", "note": "It lies on site 1 of O's 2 kinds (4 Hf at a mean 2.20 Å in the crystal)."}, {"member": "(-2/-3)", "note": "It lies on site 1 of O's 2 kinds (4 Hf at a mean 2.20 Å in the crystal). -2 is never the stable charge. Its own record has further notes."}]}]}